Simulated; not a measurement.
{"formula": "Ca2Ni4PdAs3", "space_group": "P-4m2", "property": "plasma frequency and Fermi velocity", "method": {"name": "r²SCAN", "program": "The DFT code and BoltzTraP2 26.3.1", "known_error": "In our tests on 28 metals, its plasma frequencies missed the measured ones by 13% in the median and were mostly too high, most of all in the magnets Fe and FeSn, at 1.7 and 2.6 times the measured."}, "notes": ["BoltzTraP2 interpolated the bands from 780 irreducible k-points. The sums over the Fermi surface are at 300 K, without spin–orbit coupling. The plasma frequency is Drude's, unscreened. All electrons are taken to have one mean free path λ, which isn't calculated. Correlations that make electrons heavier are left out."], "structure": {"cell": {"a": 4.057, "c": 9.765}, "sites": [["Ca", "2g", 0, 0.5, 0.2505], ["Ni", "1a", 0, 0, 0], ["Ni", "1b", 0.5, 0.5, 0], ["Ni", "2g", 0, 0.5, 0.6383], ["Pd", "1c", 0.5, 0.5, 0.5], ["As", "1d", 0, 0, 0.5], ["As", "2g", 0, 0.5, 0.8715]], "relaxed_in": "r²SCAN", "starting_structure": "a calculated one from the Alexandria database"}, "values": {"plasma_frequency_eV": 3.92, "rms_fermi_velocity_1e5_m_per_s": 3.76, "resistivity_times_mean_free_path_1e-16_ohm_m2": 12.4, "lowest_plasma_frequency_eV": 2.91, "highest_plasma_frequency_eV": 4.34, "resistivity_times_mean_free_path_along_best_axis_1e-16_ohm_m2": 10.2, "resistivity_times_mean_free_path_along_worst_axis_1e-16_ohm_m2": 21.6}, "ground_state": {"method": "r²SCAN", "program": "dft", "energy_above_hull_meV_per_atom": 61, "magnetic_order": "none"}, "notes_on_the_results": {"notes": ["The plasma frequency is 4.34 eV in the ab plane and 2.91 along c, with a root mean square of 3.92. On their own k-mesh, these sums have 0.67 states per eV and atom at the Fermi level.", "The resistivity times λ is 10.2 × 10⁻¹⁶ Ω m² in the ab plane and 21.6 along c, with a harmonic mean of 12.4."]}, "run_times": {"this_property": ["r²SCAN single point with band energies (10 atoms, 294 k-points, bands at 56 k-points): 30 s on 4 vCPUs (AMD EPYC).", "r²SCAN single point with band energies, 6 runs (10 atoms, 294 k-points): from 19 s (bands at 135 k-points) to 32 s (bands at 320 k-points) on 16 vCPUs (AMD EPYC), summing to 2.9 min.", "BoltzTraP2, band interpolation and Boltzmann transport, 4 runs (10 atoms, 7 bands): from 5 s (56 irreducible k-points) to 9 s (780 irreducible k-points) on 4 vCPUs (AMD EPYC), summing to 24 s.", "Together these used 50 vCPU-minutes."]}}